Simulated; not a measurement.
{"step": "MoO2Br2* → MoOBr2* + O*", "covered_by": "I*, 7 in the cell, or 5.6 a nm²", "face": "tetragonal MoSi₂(112)", "about": "Part of a network of reactions for the thermal atomic layer deposition of MoSi2 on itself. The slab was cut from the crystal at rev-vdW-DF2's lattice (a = 3.215, c = 7.867 Å), and is 8.3 Å thick, with its lowest 57% of atoms held and Si outermost. In rev-vdW-DF2 it had the lowest surface energy of 19 endings of 9 low-index faces that aren't polar, each in its smallest cell, at chemical potentials midway between those of the film's equilibria with its two neighbouring solids. In rev-vdW-DF2's tests of this slab with Cl, CO and an adatom, a finer k-mesh than the energies' moved an energy of adsorption by up to 0.02 eV (1.8%), a wider cell (where the site was the same) by 0.03 eV (2.3%), and more held layers by 0.09 eV (7.4%), where the percentages are of those energies' mean size. Its outer atoms shift off their symmetric places, in patterns that lie within 0.02 eV a cell of one another. The film is taken to be this form of the crystal, though it may grow in another, or be amorphous.", "method": "Plane-wave PAW DFT in our DFT code. rev-vdW-DF2 made the structures and vibrations, from starts that learned potentials proposed, and r²SCAN+rVV10, optB88-vdW and RPBE are single points on those structures. optB88-vdW is close kin to rev-vdW-DF2, so their agreement shows little. RPBE has no dispersion, so it binds large fragments too weakly, to the slab and to each other. A star marks what is adsorbed. Energies are electronic, with no zero-point energy unless they say so. PET-MAD ran with D3 dispersion. The slab is Mo24Si60, with its lowest 48 atoms held, in a cell of 1.24 nm² by 25 Å, with a dipole correction. Its k-mesh is 2×2 shifted for structures and 3×3 for energies, which are extrapolated from a Gaussian smearing of 0.2 eV. Each energy had a search for lower electronic states. rev-vdW-DF2's also tested for a magnet, and the other methods have spin only where it found one. In a bond or a structure the slab's atoms are marked (s) and the layer's (l), and z is from the slab's highest atom under the layer alone. Atoms count as bonded within 1.22 times the sum of their covalent radii plus 0.1 Å, and hollows of different stacking aren't told apart. Wavenumbers are with the slab held still, so by the reduced mass the stretch of a bond to one of its atoms is too low, by up to about half where that atom is much the lighter. The layer is held still too, so the stretch of a heavy atom's bond to one of its light atoms can be several times too low. The layer's copies are spectators, and whatever the equation names is added to them. Every structure has that same count, which stay whole on the slab but are arranged anew, and its energy is taken against the layer alone, as its own search arranged it, which needn't be the lowest way. What is added can squeeze the spectators into the rest of a small cell, which can cost more than on a wide face at this coverage. Only a metal atom that is added, bare or in a complex, may bond to spectators, and not if one of its ligands is their like. Any other bond to one counts as another species, and so as another step. Whether such a layer would form, or last at a process's temperature, isn't tested here. Each reactant and product is at its lowest found, in a cell of its own with the whole layer. But MoO2Br2* was sought by landing the free molecule, so a lower form may lie behind a barrier. A path may pass through such a form, and the values still count from the given one.", "the_layer_alone_in_rev-vdW-DF2": {"copies_by_their_bonds": {"I to 1 Si": 6, "I to 1 Mo and 2 Si": 1}, "it_rebuilds_the_face": "It moves atoms of the slab by up to about 1.0 Å."}, "search": "The learned potential PET-MAD began 18 scans and 40 guesses with the bonds half made, tried tops in 112 further arrangements of the spectators, and refined the lowest. DFT tried 2 of its lowest paths, and a lower one may exist. Moves between sites, of the spectators too, are taken to be faster than the step.", "known_errors": ["Against 15 barriers of small molecules on Ru, Rh, Ir and NiAl, derived from measurements (three are those of functionals that match molecular beams, one of them RPBE), the mean absolute error was 0.41 eV (46% of the mean size) in rev-vdW-DF2, 0.50 (55%) in r²SCAN+rVV10, 0.35 (39%) in optB88-vdW and 0.16 (18%) in RPBE. On average rev-vdW-DF2 put the 7 from the gas 0.56 eV (77%) too low, the 5 splittings on the surface 0.29 eV (31%) too low and the 3 recombinations 0.28 eV (22%) too high. In rev-vdW-DF2, 29 differences between them of over 0.2 eV (0.87 on average) were 58% off, and 86% had the right sign. So rev-vdW-DF2 missed our pass mark (0.2 eV and 25%, with differences under 50% off and 85% right in sign). RPBE met it. Trends between faces are barely tested. No measured case had a halogen, a precursor or a large ligand, or was on Mo or a silicide.", "In all 26 whole reactions that were checked against tabulated enthalpies (of metal halides, carbonyls and RuO₄), all four methods put the way from the gaseous precursor to the film too far uphill, by a mean 1.6 to 1.9 eV a molecule (47% to 57% of the mean size). Their spread doesn't show this error, and how it's shared among the steps is unknown.", "That check is of clean faces. Among spectators only two values were checked, water's binding among O on Ru and CO's barrier to burning among O on Rh (with 0.44 of a layer, against the measured 0.5), and the mean absolute error was 0.18 eV (20% of the mean size) in rev-vdW-DF2, 0.33 (37%) in r²SCAN+rVV10, 0.18 (21%) in optB88-vdW and 0.27 (30%) in RPBE. These are too few for a pass.", "A lower arrangement may exist. A fragment that is no step's reactant has seldom had such a start.", "Of 161 random states and tops on covered faces, a search twice as long from another seed found one lower by over 0.1 eV for 29 (18%), by 1.12 eV at most, and only a higher one for 25. It found one for 1 of the 2 that had none.", "In 14 random cases with no spin in the narrower cells, VASP's r²SCAN+rVV10 gave the saddles' heights over their two ends within 0.008 eV of this program's on average (1.0% of their mean size), and 0.04 eV at worst."], "outcome": "The top is a saddle that was converged on DFT's forces, with a negative curvature along its mode. DFT relaxations from its two sides gave the structures before and after it. Those could stop at 0.05 eV/Å, so either may be a shelf and no true minimum.", "top_above_the_reactants_eV": {"covered": {"rev-vdW-DF2": 1.24, "r²SCAN+rVV10": 1.24, "optB88-vdW": 1.38, "RPBE": 1.23, "range": "0.15 eV, 12% of their mean size (0.14 eV without RPBE)"}, "clean": {"rev-vdW-DF2": 0.28, "r²SCAN+rVV10": 0.01, "optB88-vdW": 0.36, "RPBE": 0.4}}, "top_above_the_free_molecule_eV": {"covered": {"rev-vdW-DF2": -1.08, "r²SCAN+rVV10": -1.46, "optB88-vdW": -1.1, "RPBE": 1.75, "range": "3.21 eV, 238% of their mean size (0.38 eV without RPBE)", "signs": "differ, but only by RPBE's"}, "clean": {"rev-vdW-DF2": -2.76, "r²SCAN+rVV10": -3.32, "optB88-vdW": -2.74, "RPBE": -1.03}}, "rise_of_the_top_from_the_clean_face_eV": {"rev-vdW-DF2": 1.68, "r²SCAN+rVV10": 1.86, "optB88-vdW": 1.63, "RPBE": 2.78, "range": "1.15 eV, 58% of their mean size (0.23 eV without RPBE)", "signs": "agree"}, "entrance": {"about": "A rough estimate of what it costs to get through the layer. PET-MAD pressed the molecule through the layer onto the slab and lifted it off in several ways, and DFT relaxed only the highest point of the lowest one or two, with the height of its centre held and springs that keep its bonds from stretching far, which can raise it. A point whose layer then moved by over 0.8 Å is passed over, so the easiest way in may be lower. It lay 1.7 Å from the slab. That is no saddle, it includes any rearranging of the layer, and the factor has no entropy. The layer moved by up to 0.6 Å in that relaxation, so a point further in may lie higher.", "above_the_free_molecule_eV": {"rev-vdW-DF2": 0.17, "r²SCAN+rVV10": 0.11, "optB88-vdW": 0.11, "RPBE": 2.29, "range": "2.18 eV, 325% of their mean size (0.06 eV without RPBE)", "signs": "agree"}, "°C": [200, 300, 400], "log10_Boltzmann_factor": {"rev-vdW-DF2": [-1.8, -1.5, -1.3], "r²SCAN+rVV10": [-1.2, -1.0, -0.8], "optB88-vdW": [-1.2, -1.0, -0.8], "RPBE": [-24.4, -20.1, -17.2], "range": [23.2, 19.1, 16.4], "range_without_RPBE": [0.6, 0.5, 0.5]}}, "rates": {"about": "By transition-state theory, at kT/h over the highest in free energy of the top and the two sides, with no tunnelling, diffusion or count of equivalent paths. Where two fragments meet, a constant is per site, and is to be multiplied by both coverages. The adsorbate's atoms vibrate harmonically on a rigid slab, with imaginary modes and those under 50 cm⁻¹ raised to that, which understates the entropy of what is loosely bound. They leave out the layer's own vibrations and the entropy of its arrangements. The products apart have no energy here, so no rise to them is counted.", "°C": [200, 300, 400], "forward": {"rev-vdW-DF2_zero_point_change_to_the_top_eV": -0.02, "rev-vdW-DF2_prefactor_over_the_top_at_300_°C_per_s": "1.0e+13", "log10_rate_constant_per_s": {"rev-vdW-DF2": [0.0, 2.3, 3.9], "r²SCAN+rVV10": [0.0, 2.3, 3.9], "optB88-vdW": [-1.5, 1.0, 2.8], "RPBE": [0.1, 2.4, 4.0], "range": [1.6, 1.4, 1.2], "range_without_RPBE": [1.5, 1.3, 1.1]}}, "from_the_gas": {"about": "Of an ideal gas that is trapped at every collision, and then either leaves or takes this step, on 15 sites a nm². It assumes a free way to where the path begins, which may be a ready hole in the layer, so the real chance may be orders of magnitude lower, as by the entrance's factor.", "collisions_per_site_and_s_at_10_Pa": [4800.0, 4300.0, 4000.0], "log10_chance_per_collision_if_the_way_in_is_free": {"rev-vdW-DF2": [0.0, 0.0, 0.0], "r²SCAN+rVV10": [0.0, 0.0, 0.0], "optB88-vdW": [0.0, 0.0, 0.0], "RPBE": [-25.3, -21.9, -19.5], "range": [25.3, 21.9, 19.5], "range_without_RPBE": [0.0, 0.0, 0.0]}}}, "in_rev-vdW-DF2": {"apart": {"MoO2Br2*": "Mo to 2 Mo and 4 Si; Br to 1 Si; O to 1 Mo and 1 Si (×2)"}, "along_the_path": {"before": {"eV_against_the_top_on_the_structures_mesh": -0.5, "parting_Mo1–O5_Å": 2.16, "bonded": "Mo to 2 Mo and 5 Si; Br to 1 Si; O to 1 Mo and 1 Si; O to 2 Si"}, "top": {"eV_against_the_top_on_the_structures_mesh": 0.0, "parting_Mo1–O5_Å": 2.74, "bonded": "Mo to 2 Mo and 5 Si; Br to 1 Si; O to 1 Mo and 1 Si; O to 2 Si"}, "after": {"eV_against_the_top_on_the_structures_mesh": -0.7, "parting_Mo1–O5_Å": 3.19, "bonded": "Mo to 2 Mo and 4 Si; Br to 1 Si; O to 1 Mo and 1 Si; O to 1 Mo and 2 Si"}}, "at_the_top": {"bonds_to_the_slab_Å": {"Mo1–Si(s)": [2.44, 2.55, 2.63, 2.63, 3.14], "Mo1–Mo(s)": [3.08, 3.15], "Br3–Si(s)": [2.36], "O4–Si(s)": [1.7], "O4–Mo(s)": [2.07], "O5–Si(s)": [1.71, 1.72]}, "own_bonds_Å": {"Mo1–Br2": 2.51, "Mo1–Br3": 2.71, "Mo1–O4": 2.1}, "bader_charge_e": -3.01, "bader_charges_e": {"Mo1": 0.85, "Br2": -0.46, "Br3": -0.5, "O4": -1.34, "O5": -1.56}, "work_function_eV": {"the_layer_alone": 5.22, "with_it": 5.22}, "wavenumbers_cm-1": "177i 48 62 80 104 129 150 192 197 252 337 432 499 588 648", "to_the_nearest_spectators_Å": ["O5–I(l) 3.31", "Br3–I(l) 3.64", "Br2–I(l) 3.70"], "structure_Å": "Mo1 0.00 0.00 0.39; Br2 1.22 0.04 2.59; Br3 -1.89 1.12 1.96; O4 1.15 -1.74 0.10; O5 -1.29 -2.39 0.72; Si(s) -0.11 -0.16 -2.15; Mo(s) -0.86 2.28 -1.60; Mo(s) 2.26 -0.96 -1.46; Si(s) -1.80 -1.58 -0.70; Si(s) 1.48 1.54 -0.80; Si(s) -2.39 0.83 -0.33; Si(s) 0.22 -3.13 0.42; I(l) 0.92 -3.93 2.64; I(l) -5.20 -0.19 1.21; I(l) 1.09 3.72 2.24"}}, "notes": ["In RPBE the reactant lies above the free molecule at this structure, so barriers and rates from that state mean little there."], "doubts": ["Some of these results are doubtful; see the notes after them."], "notes_on_the_results": {"doubts": ["MoO2Br2*, with the layer, moves an atom of the slab by about 1.35 Å, so it doesn't simply lie on the face as that was cut.", "In rev-vdW-DF2 3 of 5 starts of MoO2Br2* on the clean face didn't stay as they were. The lowest of those became MoO2* + 2 Br*, 1.08 eV below the given state, which may be short-lived.", "The top, with the layer, moves an atom of the slab by about 1.25 Å, so it doesn't simply lie on the face as that was cut."]}, "run_times": ["a search for a fragment's layers with the learned potential PET-MAD (102 atoms): 2,400 s on 16 vCPUs (AMD EPYC).", "anneals by molecular dynamics, and relaxations with a learned potential, and not DFT (91 atoms): 99 s on one shared H100.", "relaxations with a learned potential, and not DFT (91 atoms): 2 s on one shared H100.", "rev-vdW-DF2 relaxation of a slab in our DFT code, 5 runs (91 atoms): 82 to 146 s each on 16 vCPUs (AMD EPYC, Intel Xeon).", "rev-vdW-DF2 single point on a slab in our DFT code, with a search for lower electronic states, 3 runs (91 to 96 atoms): 75 to 1,020 s each on 16 vCPUs (AMD EPYC, Intel Xeon).", "a search for a fragment's poses with the learned potential PET-MAD (89 atoms): 1,101 s on 16 vCPUs (AMD EPYC).", "a search for a step's saddles with the learned potential PET-MAD, 2 runs (89 to 96 atoms): 1,954 to 2,117 s each on 16 vCPUs (AMD EPYC).", "a search for a fragment's poses among spectators with the learned potential PET-MAD (96 atoms): 2,033 s on 16 vCPUs (Intel Xeon).", "rev-vdW-DF2 search for a saddle and its ends in our DFT code, with the learned potential PET-MAD choosing the steps (96 atoms): 564 s on 16 vCPUs (AMD EPYC).", "r²SCAN+rVV10 single point on a slab in our DFT code, with a search for lower electronic states, 2 runs (91 to 96 atoms): 192 to 264 s each on 16 vCPUs (AMD EPYC, Intel Xeon).", "optB88-vdW single point on a slab in our DFT code, with a search for lower electronic states, 2 runs (91 to 96 atoms): 51 to 60 s each on 16 vCPUs (AMD EPYC).", "RPBE single point on a slab in our DFT code, with a search for lower electronic states, 2 runs (91 to 96 atoms): 61 to 96 s each on 16 vCPUs (AMD EPYC, Intel Xeon).", "rev-vdW-DF2 force constants of an adsorbate by finite differences in our DFT code (96 atoms): 1,358 s on 16 vCPUs (Intel Xeon)."]}